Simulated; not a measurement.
{"material": "amorphous Zr₀.₉Si₀.₁O₂ on GaP", "family": "amorphous insulators on silicon, germanium and other cubic channels", "design": {"channel": "GaP", "host": "Zr", "guest": "Si", "share": 0.1, "nitrogen": 0}, "what": "one periodic stack of amorphous Zr₀.₉Si₀.₁O₂ and GaP(001), with two interfaces", "formula": "Ga48Zr35O90P40Si4", "method": "A stack is periodic, with two abrupt interfaces on GaP(001), and has no native oxide, interlayer, hydrogen or fixed charge. Both of the channel's faces end in Ga. The insulator has just enough extra anions to take the electrons of the faces' cut bonds. The insulator was melted and quenched between the faces by the learned potential PET-MAD, with every mass set to 25 u, under restraints that keep the channel whole, its back bonds free of anions, the anions apart and the film unpolarised. Then r²SCAN relaxed it for up to about eight steps at one k-point, with the channel's inner planes held, and lined up the two sides by the potentials at their atoms. The insulator's edges are medians over 6 cells of the glass alone, which PET-MAD quenched and r²SCAN relaxed. They are from PBE0 with 1/ε∞ of exact exchange, in one snapshot of PET-MAD's zero-point and 300 K vibrations. The channel's edges are HSE06's at r²SCAN's lattice, with the valence edge raised as spin–orbit coupling raises r²SCAN's. The code is our DFT code, but for the channel's lattice and spin–orbit shift and the glass's ε∞, which are VASP's.", "check_against_measurements": {"summary": "This method failed its check, against internal photoemission from one group on 12 channels and photoemission from seven groups on silicon. Between channels, a change in the insulator's conduction edge over the channel's valence edge was 0.68 eV off (root mean square), where 0.5 was allowed and predicting no change gives 0.70. A change of insulator was 0.69 eV off for electrons, against 0.64, and 0.87 for holes, against 0.92. Without silica, both were about twice as far off as predicting no change. Against internal photoemission, the conduction edges of insulators other than silica lay 0.5 eV too low on silicon, on average, and 0.5 eV too high on germanium. Barriers for holes were 0.7 eV too high on average, and Al₂O₃'s and HfO₂'s on silicon 0.9 to 2.3 eV too high. Nine of the alloy channels weren't compared, SiGe among them. The channel's gap, which the barrier for electrons subtracts, is unchecked, as are the density, the permittivity and the bonds.", "properties": {}}, "caveats": ["The potential feels no long-range field, and it sets where the ions near the interface end up, and so the interface's dipole. Melting eight pairs again in r²SCAN moved their mean barriers by up to 0.7 eV, and the standard errors leave that out.", "A stack has a gap if r²SCAN gives it over 0.3 eV at its one k-point. The others are averaged in, and the mean is unsound if they are the majority.", "By our own rule, a cell is partly crystallised if its cations' strongest Bragg peak is over half a perfect crystal's. Glassy ones have 0.15 to 0.4 of it, and some lie between.", "The hybrid's gaps of these glasses can miss those of real films by about 2 eV either way. Silica's is 9.9 eV against a measured 8.9 (Afanas'ev and Stesmans, 2000)."], "this_stack": {"electron_barrier_ev": 1.034, "hole_barrier_ev": 2.429, "r2scan_gap_at_one_k_point_ev": 2.283}, "mean_of_all_stacks": {"electron_barrier_ev": 1.093, "hole_barrier_ev": 2.37, "percent_with_a_gap": 100.0}, "partly_crystallised": false, "strongest_bragg_peak_of_the_cations": 0.215, "mean_atom_of_the_channel_faces": {"bonds_to_insulator_anions": 2.125, "bonds_to_insulator_cations": 0.0, "bonds_along_the_face": 0.0, "share_with_under_four_bonds": 0.0}, "largest_force_left_ev_angstrom": 0.03, "quench_ps": 13.8, "structure_from_learned_potential": {"lattice_angstrom": [[10.9, 0.0, 0.0], [0.0, 10.9, 0.0], [0.0, 0.0, 30.536]], "sites_fractional": [["Ga", 0.9953, 0.0011, 0.448], ["Ga", 0.2063, 0.2257, 0.454], ["Ga", 0.0354, 0.5349, 0.4432], ["Ga", 0.2676, 0.7473, 0.4412], ["Ga", 0.5032, 0.9806, 0.4454], ["Ga", 0.7274, 0.2062, 0.4488], ["Ga", 0.4927, 0.5016, 0.4428], ["Ga", 0.7074, 0.7296, 0.4518], ["P", 0.123, 0.3715, 0.4022], ["P", 0.3668, 0.123, 0.4106], ["P", 0.1244, 0.8736, 0.405], ["P", 0.3753, 0.619, 0.3947], ["P", 0.6221, 0.3624, 0.4068], ["P", 0.8725, 0.1193, 0.4005], ["P", 0.6245, 0.866, 0.3987], ["P", 0.8692, 0.631, 0.4086], ["Ga", 0.9955, 0.249, 0.3571], ["Ga", 0.2488, 0.9998, 0.3595], ["Ga", 0.9965, 0.7516, 0.3591], ["Ga", 0.2461, 0.4931, 0.3554], ["Ga", 0.4939, 0.247, 0.36], ["Ga", 0.7496, 0.9965, 0.3564], ["Ga", 0.4988, 0.7478, 0.3543], ["Ga", 0.7497, 0.4951, 0.3606], ["P", 0.125, 0.125, 0.3123], ["P", 0.375, 0.375, 0.3123], ["P", 0.125, 0.625, 0.3123], ["P", 0.375, 0.875, 0.3123], ["P", 0.625, 0.125, 0.3123], ["P", 0.875, 0.375, 0.3123], ["P", 0.625, 0.625, 0.3123], ["P", 0.875, 0.875, 0.3123], ["Ga", 0.0, 0.0, 0.2677], ["Ga", 0.25, 0.25, 0.2677], ["Ga", 0.0, 0.5, 0.2677], ["Ga", 0.25, 0.75, 0.2677], ["Ga", 0.5, 0.0, 0.2677], ["Ga", 0.75, 0.25, 0.2677], ["Ga", 0.5, 0.5, 0.2677], ["Ga", 0.75, 0.75, 0.2677], ["P", 0.125, 0.375, 0.2231], ["P", 0.375, 0.125, 0.2231], ["P", 0.125, 0.875, 0.2231], ["P", 0.375, 0.625, 0.2231], ["P", 0.625, 0.375, 0.2231], ["P", 0.875, 0.125, 0.2231], ["P", 0.625, 0.875, 0.2231], ["P", 0.875, 0.625, 0.2231], ["Ga", 0.0, 0.25, 0.1785], ["Ga", 0.25, 0.0, 0.1785], ["Ga", 0.0, 0.75, 0.1785], ["Ga", 0.25, 0.5, 0.1785], ["Ga", 0.5, 0.25, 0.1785], ["Ga", 0.75, 0.0, 0.1785], ["Ga", 0.5, 0.75, 0.1785], ["Ga", 0.75, 0.5, 0.1785], ["P", 0.125, 0.125, 0.1339], ["P", 0.375, 0.375, 0.1339], ["P", 0.125, 0.625, 0.1339], ["P", 0.375, 0.875, 0.1339], ["P", 0.625, 0.125, 0.1339], ["P", 0.875, 0.375, 0.1339], ["P", 0.625, 0.625, 0.1339], ["P", 0.875, 0.875, 0.1339], ["Ga", 0.0035, 0.9932, 0.0911], ["Ga", 0.2615, 0.2412, 0.0905], ["Ga", 0.9998, 0.5051, 0.0907], ["Ga", 0.2551, 0.7508, 0.0868], ["Ga", 0.4999, 0.9961, 0.0843], ["Ga", 0.7455, 0.2547, 0.0905], ["Ga", 0.5049, 0.5011, 0.0866], ["Ga", 0.7444, 0.7522, 0.0862], ["P", 0.1433, 0.3812, 0.053], ["P", 0.3691, 0.1233, 0.0368], ["P", 0.1263, 0.878, 0.043], ["P", 0.3873, 0.631, 0.0388], ["P", 0.6402, 0.3851, 0.041], ["P", 0.8704, 0.1187, 0.0529], ["P", 0.632, 0.881, 0.0358], ["P", 0.879, 0.6294, 0.0443], ["Ga", 0.004, 0.2537, 0.0235], ["Ga", 0.1911, 0.034, 0.9944], ["Ga", 0.9989, 0.756, 0.9978], ["Ga", 0.2441, 0.5092, 0.0029], ["Ga", 0.53, 0.2367, 0.0034], ["Ga", 0.7793, 0.0165, 0.9934], ["Ga", 0.5059, 0.7611, 0.9886], ["Ga", 0.8105, 0.4796, 0.995], ["O", 0.1702, 0.6217, 0.4699], ["O", 0.2531, 0.3877, 0.8478], ["O", 0.1087, 0.7298, 0.6232], ["Zr", 0.2309, 0.8098, 0.664], ["O", 0.3827, 0.8957, 0.7303], ["O", 0.3446, 0.6374, 0.5421], ["O", 0.8072, 0.9828, 0.7038], ["O", 0.4904, 0.4748, 0.7073], ["Zr", 0.9525, 0.226, 0.9289], ["O", 0.1641, 0.9617, 0.7748], ["O", 0.282, 0.208, 0.9065], ["O", 0.6637, 0.595, 0.7591], ["Zr", 0.637, 0.1821, 0.9122], ["O", 0.2629, 0.4701, 0.9428], ["Zr", 0.732, 0.8722, 0.6609], ["O", 0.47, 0.895, 0.5537], ["O", 0.3807, 0.6745, 0.6594], ["O", 0.8121, 0.8541, 0.8888], ["O", 0.6416, 0.7444, 0.6951], ["O", 0.3565, 0.8588, 0.8538], ["O", 0.049, 0.8475, 0.8572], ["O", 0.4208, 0.1324, 0.7604], ["O", 0.9077, 0.6192, 0.5872], ["O", 0.939, 0.1125, 0.7568], ["O", 0.1091, 0.9235, 0.6966], ["Zr", 0.6295, 0.3638, 0.663], ["O", 0.8456, 0.556, 0.9407], ["Zr", 0.5273, 0.0111, 0.5975], ["O", 0.8984, 0.8936, 0.9773], ["O", 0.7363, 0.3705, 0.8075], ["O", 0.1597, 0.1976, 0.5947], ["Zr", 0.3319, 0.0155, 0.8992], ["O", 0.5946, 0.6785, 0.9422], ["O", 0.1831, 0.9693, 0.9379], ["O", 0.5769, 0.6272, 0.4708], ["O", 0.6486, 0.1149, 0.56], ["O", 0.4659, 0.4097, 0.6228], ["Zr", 0.7787, 0.2193, 0.5877], ["Zr", 0.8743, 0.3113, 0.7556], ["O", 0.0326, 0.2936, 0.7148], ["Zr", 0.1176, 0.1105, 0.7311], ["O", 0.0947, 0.1094, 0.4801], ["O", 0.7785, 0.5035, 0.5226], ["Si", 0.8079, 0.0402, 0.7518], ["O", 0.601, 0.7698, 0.8611], ["O", 0.9069, 0.7343, 0.7427], ["O", 0.5348, 0.9973, 0.811], ["Zr", 0.2388, 0.4864, 0.5162], ["O", 0.0227, 0.746, 0.9354], ["Zr", 0.9805, 0.9275, 0.9141], ["O", 0.9088, 0.3436, 0.9837], ["O", 0.4228, 0.1534, 0.6147], ["Zr", 0.5731, 0.1903, 0.8043], ["O", 0.0078, 0.4595, 0.4963], ["Zr", 0.3685, 0.3191, 0.7321], ["O", 0.3805, 0.4427, 0.4823], ["O", 0.9429, 0.4919, 0.7504], ["Zr", 0.1013, 0.4698, 0.7118], ["Zr", 0.1508, 0.2287, 0.8424], ["O", 0.4327, 0.626, 0.7829], ["O", 0.7201, 0.5543, 0.8588], ["Zr", 0.3789, 0.3592, 0.9018], ["O", 0.7123, 0.9068, 0.5944], ["Zr", 0.3013, 0.2874, 0.625], ["O", 0.7161, 0.1588, 0.7594], ["Zr", 0.4955, 0.6482, 0.7184], ["O", 0.9732, 0.6059, 0.8631], ["Si", 0.8809, 0.4015, 0.5153], ["O", 0.6908, 0.3809, 0.5928], ["O", 0.194, 0.2993, 0.5093], ["Zr", 0.3497, 0.9648, 0.7927], ["Zr", 0.0811, 0.5562, 0.9251], ["O", 0.2003, 0.643, 0.8777], ["Zr", 0.4219, 0.0498, 0.6909], ["O", 0.6498, 0.1333, 0.979], ["O", 0.1002, 0.5932, 0.9889], ["O", 0.8897, 0.9341, 0.487], ["O", 0.7949, 0.3065, 0.9003], ["O", 0.8253, 0.2797, 0.491], ["Zr", 0.0574, 0.1919, 0.5439], ["O", 0.4942, 0.2434, 0.6912], ["O", 0.1918, 0.2154, 0.7775], ["Zr", 0.4926, 0.7421, 0.5209], ["O", 0.0758, 0.1574, 0.9792], ["Zr", 0.8101, 0.5948, 0.7116], ["O", 0.2631, 0.1609, 0.6911], ["O", 0.7899, 0.9365, 0.7893], ["O", 0.6784, 0.8084, 0.5061], ["O", 0.3988, 0.8389, 0.4694], ["O", 0.6432, 0.0662, 0.4739], ["Zr", 0.4001, 0.5676, 0.6046], ["Si", 0.0821, 0.7068, 0.8504], ["Zr", 0.7562, 0.9708, 0.5279], ["O", 0.282, 0.0832, 0.8399], ["O", 0.4017, 0.818, 0.9439], ["O", 0.5264, 0.2766, 0.8643], ["O", 0.1681, 0.6837, 0.7135], ["Zr", 0.8686, 0.4243, 0.8567], ["O", 0.5104, 0.0432, 0.9075], ["Zr", 0.6878, 0.9335, 0.8421], ["O", 0.2523, 0.3927, 0.6787], ["Zr", 0.7477, 0.6821, 0.9054], ["O", 0.4386, 0.5431, 0.8635], ["O", 0.7367, 0.2112, 0.6484], ["O", 0.2613, 0.4447, 0.5829], ["Zr", 0.4431, 0.726, 0.8893], ["O", 0.0282, 0.3843, 0.8997], ["O", 0.7556, 0.3946, 0.7138], ["O", 0.5765, 0.9862, 0.6617], ["O", 0.7102, 0.5433, 0.6524], ["Zr", 0.7321, 0.5584, 0.5846], ["O", 0.9019, 0.0889, 0.5595], ["O", 0.9763, 0.3181, 0.8172], ["Zr", 0.0697, 0.8005, 0.7484], ["O", 0.9333, 0.3317, 0.5609], ["O", 0.5627, 0.6387, 0.5765], ["Si", 0.9762, 0.6646, 0.6308], ["O", 0.5067, 0.305, 0.9474], ["O", 0.4877, 0.3589, 0.7852], ["Zr", 0.5951, 0.5047, 0.8091], ["O", 0.8378, 0.0777, 0.9344], ["O", 0.1406, 0.684, 0.8014], ["O", 0.0359, 0.1182, 0.8828], ["O", 0.9858, 0.5499, 0.6665], ["O", 0.3436, 0.9389, 0.6427], ["O", 0.7017, 0.1139, 0.8525], ["O", 0.2414, 0.4608, 0.76], ["Zr", 0.2848, 0.5499, 0.8143], ["O", 0.8735, 0.7488, 0.6563]]}, "structure_after_r2scan": {"lattice_angstrom": [[10.9, 0.0, 0.0], [0.0, 10.9, 0.0], [0.0, 0.0, 30.536]], "sites_fractional": [["Ga", 0.9966, 0.0037, 0.4482], ["Ga", 0.2076, 0.2291, 0.4541], ["Ga", 0.0367, 0.537, 0.4431], ["Ga", 0.2682, 0.7494, 0.4412], ["Ga", 0.5036, 0.9826, 0.4455], ["Ga", 0.7285, 0.2082, 0.4487], ["Ga", 0.4948, 0.5034, 0.443], ["Ga", 0.7112, 0.7305, 0.4521], ["P", 0.1241, 0.3733, 0.402], ["P", 0.3671, 0.1245, 0.4105], ["P", 0.1247, 0.8753, 0.405], ["P", 0.3768, 0.6205, 0.3948], ["P", 0.6229, 0.3634, 0.4067], ["P", 0.8734, 0.1209, 0.4005], ["P", 0.6263, 0.8671, 0.399], ["P", 0.8703, 0.6318, 0.4083], ["Ga", 0.9966, 0.2503, 0.3571], ["Ga", 0.2496, 0.0007, 0.3595], ["Ga", 0.9973, 0.7521, 0.359], ["Ga", 0.2474, 0.4943, 0.3554], ["Ga", 0.4945, 0.2474, 0.3599], ["Ga", 0.7504, 0.9974, 0.3564], ["Ga", 0.5003, 0.7493, 0.3544], ["Ga", 0.7501, 0.4956, 0.3606], ["P", 0.125, 0.125, 0.3123], ["P", 0.375, 0.375, 0.3123], ["P", 0.125, 0.625, 0.3123], ["P", 0.375, 0.875, 0.3123], ["P", 0.625, 0.125, 0.3123], ["P", 0.875, 0.375, 0.3123], ["P", 0.625, 0.625, 0.3123], ["P", 0.875, 0.875, 0.3123], ["Ga", 0.0, 0.0, 0.2677], ["Ga", 0.25, 0.25, 0.2677], ["Ga", 0.0, 0.5, 0.2677], ["Ga", 0.25, 0.75, 0.2677], ["Ga", 0.5, 0.0, 0.2677], ["Ga", 0.75, 0.25, 0.2677], ["Ga", 0.5, 0.5, 0.2677], ["Ga", 0.75, 0.75, 0.2677], ["P", 0.125, 0.375, 0.2231], ["P", 0.375, 0.125, 0.2231], ["P", 0.125, 0.875, 0.2231], ["P", 0.375, 0.625, 0.2231], ["P", 0.625, 0.375, 0.2231], ["P", 0.875, 0.125, 0.2231], ["P", 0.625, 0.875, 0.2231], ["P", 0.875, 0.625, 0.2231], ["Ga", 0.0, 0.25, 0.1785], ["Ga", 0.25, 0.0, 0.1785], ["Ga", 0.0, 0.75, 0.1785], ["Ga", 0.25, 0.5, 0.1785], ["Ga", 0.5, 0.25, 0.1785], ["Ga", 0.75, 0.0, 0.1785], ["Ga", 0.5, 0.75, 0.1785], ["Ga", 0.75, 0.5, 0.1785], ["P", 0.125, 0.125, 0.1339], ["P", 0.375, 0.375, 0.1339], ["P", 0.125, 0.625, 0.1339], ["P", 0.375, 0.875, 0.1339], ["P", 0.625, 0.125, 0.1339], ["P", 0.875, 0.375, 0.1339], ["P", 0.625, 0.625, 0.1339], ["P", 0.875, 0.875, 0.1339], ["Ga", 0.0023, 0.9938, 0.0909], ["Ga", 0.26, 0.2423, 0.0903], ["Ga", 0.9989, 0.506, 0.0906], ["Ga", 0.2532, 0.7523, 0.0869], ["Ga", 0.4987, 0.9972, 0.084], ["Ga", 0.7444, 0.2551, 0.0904], ["Ga", 0.5039, 0.5022, 0.0866], ["Ga", 0.7432, 0.7528, 0.0859], ["P", 0.1416, 0.3825, 0.0525], ["P", 0.3665, 0.1236, 0.0363], ["P", 0.1239, 0.8781, 0.0424], ["P", 0.3847, 0.6333, 0.0391], ["P", 0.6381, 0.3854, 0.0409], ["P", 0.8685, 0.1186, 0.0525], ["P", 0.6301, 0.8823, 0.035], ["P", 0.877, 0.6289, 0.0442], ["Ga", 0.0005, 0.2564, 0.0232], ["Ga", 0.1868, 0.0358, 0.9938], ["Ga", 0.9971, 0.7538, 0.9971], ["Ga", 0.2424, 0.5111, 0.0028], ["Ga", 0.5274, 0.2375, 0.0027], ["Ga", 0.7783, 0.018, 0.9921], ["Ga", 0.4967, 0.7648, 0.9882], ["Ga", 0.805, 0.48, 0.9946], ["O", 0.1715, 0.6236, 0.4695], ["O", 0.2491, 0.3955, 0.8468], ["O", 0.1103, 0.7358, 0.6233], ["Zr", 0.2327, 0.8162, 0.6642], ["O", 0.3771, 0.8992, 0.7283], ["O", 0.3465, 0.6417, 0.5413], ["O", 0.8076, 0.9874, 0.7042], ["O", 0.4908, 0.4797, 0.7065], ["Zr", 0.9514, 0.2282, 0.9287], ["O", 0.1617, 0.9693, 0.7741], ["O", 0.2784, 0.2153, 0.9036], ["O", 0.6636, 0.5969, 0.7584], ["Zr", 0.6335, 0.1874, 0.9116], ["O", 0.2665, 0.4782, 0.9419], ["Zr", 0.7329, 0.877, 0.6607], ["O", 0.4774, 0.9024, 0.5508], ["O", 0.3806, 0.6793, 0.6588], ["O", 0.806, 0.8528, 0.8888], ["O", 0.6437, 0.7485, 0.6949], ["O", 0.3516, 0.866, 0.8531], ["O", 0.0464, 0.8518, 0.8566], ["O", 0.4208, 0.1335, 0.7588], ["O", 0.9095, 0.6234, 0.5873], ["O", 0.9372, 0.118, 0.7575], ["O", 0.1076, 0.9304, 0.6958], ["Zr", 0.6284, 0.3683, 0.663], ["O", 0.8291, 0.5613, 0.9411], ["Zr", 0.5285, 0.0149, 0.5968], ["O", 0.8964, 0.8916, 0.9766], ["O", 0.7368, 0.3751, 0.8071], ["O", 0.1612, 0.2033, 0.5943], ["Zr", 0.3271, 0.0207, 0.8982], ["O", 0.5786, 0.6785, 0.9417], ["O", 0.1775, 0.9746, 0.9369], ["O", 0.5789, 0.6301, 0.4705], ["O", 0.6491, 0.1197, 0.5597], ["O", 0.466, 0.4146, 0.622], ["Zr", 0.7786, 0.2225, 0.5881], ["Zr", 0.8731, 0.3156, 0.7561], ["O", 0.0295, 0.2962, 0.7137], ["Zr", 0.115, 0.1162, 0.7296], ["O", 0.096, 0.1132, 0.4798], ["O", 0.7791, 0.5069, 0.5229], ["Si", 0.807, 0.0444, 0.7523], ["O", 0.5908, 0.7735, 0.8617], ["O", 0.9066, 0.7361, 0.7423], ["O", 0.5323, 0.9986, 0.8101], ["Zr", 0.2404, 0.489, 0.5157], ["O", 0.0254, 0.7475, 0.9347], ["Zr", 0.9774, 0.9268, 0.9142], ["O", 0.9031, 0.3439, 0.9836], ["O", 0.4238, 0.1564, 0.6144], ["Zr", 0.5703, 0.1906, 0.8039], ["O", 0.0085, 0.4622, 0.4962], ["Zr", 0.3645, 0.3198, 0.7323], ["O", 0.3824, 0.4451, 0.4822], ["O", 0.943, 0.4944, 0.7498], ["Zr", 0.0998, 0.4722, 0.7113], ["Zr", 0.1518, 0.2331, 0.8412], ["O", 0.4328, 0.6294, 0.7818], ["O", 0.7208, 0.5602, 0.8574], ["Zr", 0.3798, 0.3654, 0.9001], ["O", 0.7127, 0.9111, 0.5942], ["Zr", 0.3033, 0.2923, 0.6245], ["O", 0.7132, 0.1615, 0.7596], ["Zr", 0.4958, 0.6524, 0.7175], ["O", 0.9833, 0.6064, 0.8626], ["Si", 0.8815, 0.4045, 0.5153], ["O", 0.6927, 0.3851, 0.5935], ["O", 0.1962, 0.3024, 0.5093], ["Zr", 0.3473, 0.9685, 0.7916], ["Zr", 0.0895, 0.5591, 0.9238], ["O", 0.2082, 0.6542, 0.877], ["Zr", 0.421, 0.0545, 0.6895], ["O", 0.6491, 0.137, 0.9777], ["O", 0.0972, 0.592, 0.9879], ["O", 0.8906, 0.9375, 0.4871], ["O", 0.7931, 0.3074, 0.8994], ["O", 0.8263, 0.2836, 0.4905], ["Zr", 0.0582, 0.1948, 0.5436], ["O", 0.4895, 0.2486, 0.69], ["O", 0.1948, 0.2231, 0.7751], ["Zr", 0.4954, 0.7448, 0.5202], ["O", 0.0739, 0.1616, 0.9789], ["Zr", 0.8093, 0.5988, 0.7115], ["O", 0.2612, 0.163, 0.6898], ["O", 0.7884, 0.9403, 0.7896], ["O", 0.6823, 0.8096, 0.506], ["O", 0.4001, 0.8405, 0.4687], ["O", 0.6445, 0.068, 0.4735], ["Zr", 0.4, 0.5729, 0.6038], ["Si", 0.0854, 0.7126, 0.8499], ["Zr", 0.7564, 0.9745, 0.5273], ["O", 0.2825, 0.0893, 0.838], ["O", 0.3928, 0.8254, 0.9434], ["O", 0.5254, 0.2824, 0.8632], ["O", 0.1674, 0.6919, 0.7134], ["Zr", 0.8681, 0.4292, 0.8573], ["O", 0.5039, 0.0507, 0.9072], ["Zr", 0.6841, 0.9335, 0.842], ["O", 0.2505, 0.3951, 0.6782], ["Zr", 0.7331, 0.6849, 0.9059], ["O", 0.438, 0.5441, 0.8622], ["O", 0.7315, 0.2123, 0.6483], ["O", 0.2631, 0.4492, 0.5825], ["Zr", 0.4301, 0.7294, 0.8894], ["O", 0.0244, 0.391, 0.9014], ["O", 0.7558, 0.3973, 0.7132], ["O", 0.5761, 0.9884, 0.6614], ["O", 0.7109, 0.5489, 0.6523], ["Zr", 0.7335, 0.5635, 0.5847], ["O", 0.9017, 0.0936, 0.5591], ["O", 0.9759, 0.3245, 0.8173], ["Zr", 0.0679, 0.8074, 0.7477], ["O", 0.9338, 0.3351, 0.5607], ["O", 0.5634, 0.6422, 0.5762], ["Si", 0.9777, 0.6703, 0.6308], ["O", 0.5028, 0.3082, 0.9469], ["O", 0.4868, 0.3604, 0.784], ["Zr", 0.5949, 0.507, 0.8085], ["O", 0.8404, 0.0766, 0.9339], ["O", 0.1421, 0.6908, 0.8007], ["O", 0.0358, 0.1273, 0.8815], ["O", 0.9878, 0.5552, 0.6661], ["O", 0.3451, 0.9427, 0.6408], ["O", 0.6963, 0.114, 0.8525], ["O", 0.2403, 0.4665, 0.7586], ["Zr", 0.2844, 0.5548, 0.8127], ["O", 0.8751, 0.7548, 0.656]]}, "definitions": "The barrier for holes is the channel's valence edge less the insulator's, and that for electrons is the insulator's conduction edge less the channel's. By our own rule, the glass's valence edge passes over one filled level for every 20 anions, which in oxides usually puts it 0.2 to 0.7 eV under the highest, and with nitrogen can put it further. Its conduction edge passes over up to as many empty levels that are spread over fewer than ten atoms.", "run_times": ["r²SCAN and HSE06 on the channel's crystal in our DFT code (8 atoms): 15 s on 16 vCPUs (AMD EPYC).", "melt, quench and vibrations of the glass with PET-MAD, 6 runs (99 atoms): 1,009 to 1,249 s each on 4 vCPUs (Intel Xeon).", "r²SCAN relaxation of the glass in our DFT code, 6 runs (99 atoms): 98 to 351 s each on 16 vCPUs (AMD EPYC, Intel Xeon).", "levels of the glass in our DFT code, once with HSE06 and twice with dielectric-dependent PBE0, 6 runs (99 atoms): 183 to 368 s each on 16 vCPUs (AMD EPYC).", "melt and quench of the insulator on the channel with PET-MAD, 10 runs (217 atoms): 1,034 to 1,223 s each on 16 vCPUs (AMD EPYC, Intel Xeon).", "r²SCAN relaxation of the stack in our DFT code, 10 runs (217 atoms): 123 to 203 s each on 16 vCPUs (AMD EPYC)."]}